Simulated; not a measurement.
{"formula": "ErMgPd", "space_group": "P-62m", "property": "Bader charges", "method": {"name": "r²SCAN, with Bader's analysis of the density", "program": "our DFT code", "known_error": "In our tests on ten compounds of lanthanides with 4f in the core, our DFT code's charge on the lanthanide was 0.03 to 0.08 e higher than VASP's, and no other element's differed by more."}, "notes": ["Sites are numbered by element in the order of the structure's list, and are given only where an element's atoms differ by 0.05 e or more.", "A Bader charge is not an oxidation state: in a salt it's usually smaller, and in an alloy it also counts how the atoms share the space.", "Our own script averages the atoms' charges, and gives any maximum of the density on a bond between two like atoms of a non-metal or metalloid to those atoms.", "Electrons between the atoms, as in an electride, count as an atom's unless the density has a maximum there.", "The remaining notes are on the crystal's structure and ground state.", "Er is calculated as trivalent, with its 4f electrons held in the core, so their moment and levels are left out. Its PAW file is pslibrary's, regenerated with an added f projector that was set by agreement with VASP."], "values": {"mean_charges_e": {"Er": 1.46, "Mg": 1.37, "Pd": -2.83}, "charges_of_unlike_sites_e": {"Pd1": -3.28, "Pd2": -2.61}, "mean_basin_volumes_Å3": {"Er": 18.1, "Mg": 7.6, "Pd": 37.3}}, "structure": {"cell": {"a": 7.367, "c": 4.023}, "sites": [["Er", "3f", 0.4121, 0, 0], ["Mg", "3g", 0.755, 0, 0.5], ["Pd", "1a", 0, 0, 0], ["Pd", "2d", "1/3", "2/3", 0.5]], "relaxed_in": "r²SCAN", "starting_structure": "a calculated one from the Materials Project"}, "ground_state": {"method": "r²SCAN", "program": "our DFT code", "energy_above_hull_meV_per_atom": 0, "magnetic_order_without_4f_moments": "none"}, "run_times": {"this_property": ["Our DFT code, r²SCAN single point with Bader charges (9 atoms, 637 k-points): 35 s on 4 vCPUs (AMD EPYC)."]}}